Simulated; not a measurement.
{"property": "binding of a point defect to a dislocation", "host": "BN", "host_structure": "zinc-blende", "dislocation": "perfect screw dislocation", "burgers_vector": "1/2⟨110⟩, 2.55 Å long", "line": "⟨110⟩", "form": "another bonding, which relaxed from the start 'shuffle set, in the middle of a six-membered ring' (rings as seen along the line)", "defect": "Al in place of B", "series": ["Substitutes for B, and its vacancy, at the perfect screw dislocation (glide set) in c-BN, by defect", "Al in place of B at the dislocations of c-BN, by dislocation"], "definition": "The defect's energy in the perfect crystal less that at its best place found at the core, each over the same cell without it, so that a positive value means attraction. The defect is defined by the atoms added and removed, and may take any shape. The main value has the Fermi level at the middle of each method's own gap, and on each side the charge that HSE06 makes stable there, among those found. The cores' own bands keep their filling.", "cell": "A periodic cell of 576 atoms, 10.2 Å long along the line, has two straight dislocations of opposite sign. Each lies 13 Å from the nearest other, and the cell was strained to cancel its mean stress, except along the line. They were begun undissociated, and the cell is too small for widely split partials. One dislocation takes the defect.", "method": "Plane-wave PAW DFT in our DFT code, at 0 K, with no vibrations or spin–orbit coupling. Every run has a cutoff of 330 eV (the middle of its fade, and below the program's default for many elements) and Gaussian smearing of 0.01 eV. r²SCAN relaxed the structures, at its own lattice. The values in HSE06 and a dielectric-dependent r²SCAN hybrid (22.4% exact exchange, which is 1/ε∞ in r²SCAN) are single points on those. Each supercell's energy follows our DFT code's search for lower electronic states, magnetic ones included. The reference is a perfect supercell of 576 atoms with the same length along the line. Forces are under 0.02 eV/Å, at the k-point (¼, ¼, ¼). Charged cells have Kumagai and Oba's correction, with r²SCAN's static permittivity (a mean of 6.9), and the two cells are aligned by the potential at the atoms farthest from the cores. A charge counts only where our own test finds its carriers bound to the defect, and not spread through the cell or along a core. A carrier that only a hybrid's own relaxation would trap is missed.", "search": "At the core the learned potential PET-MAD made 53 relaxations, from unlike sites and from random leaps. At each charge of the main search another learned potential relaxed 28 starts. DFT relaxed 14 structures: the lowest of those and some sites picked for their strain or bonding, and at other charges its own lowest and some with a bond opened. The perfect crystal was searched likewise, with 3 in DFT.", "known_errors": "This kind of calculation missed its small check against measurements. In Si, r²SCAN binds neutral O 44% and neutral B 90% more strongly than measured, and neutral Au 53% more weakly, though measurements average over sites. A weaker check of sites, mostly against images of nitride alloys, passed with 9 of 10: in eight cases in GaN, AlN and diamond (four from one experiment) r²SCAN puts the solute on the observed side of the core, as its size alone would, and in GaN it picks the dislocation that gathers more Al, but not the one that gathers more Mg. Binding energies in other hosts, and the charge levels, are unchecked. In 15 repeats, a cell with 1.8 times the atoms changed r²SCAN's binding by 0.025 eV (3%) on average, and by up to 0.08 eV (20%) for a charged dopant in GaAs. In 5, a longer line changed it by 0.016 eV (1%) on average. In 29 random cases, two searches from different seeds, one twice as wide and neither with exchanges of atoms, gave main values within 0.05 eV in 25. For a vacancy and an interstitial in SiC they differed by 0.6 and 0.7 eV (19 and 66%). In 6 cases the energy at some charge differed by over 0.1 eV, so the other charges and the levels are less sure. On 67 bindings in 14 semiconductors, r²SCAN in VASP differed by 0.024 eV (2%) on average, and at most by 0.18 eV (43%), for Cu in InP. That leaves out five in which VASP ended in another spin state, and those in which it gave no value. In 58 tests of r²SCAN, PBEsol and RPBE on small cells, these settings gave forces within 0.5% of those at 600 eV with the default cores.", "charge": {"at_the_core": 0, "in_the_perfect_crystal": 0}, "binding_energy_eV": {"r²SCAN": 1.07, "HSE06": 1.09, "dielectric-dependent r²SCAN hybrid": 1.08}, "agreement": "All find attraction. They span 0.02 eV, or 2% of their mean size.", "by_charge": {"+2": {"r²SCAN at the core": "leaves holes in a band", "r²SCAN in the perfect crystal": "leaves holes in a band"}, "0": {"r²SCAN at the core": "4 N at 1.73–1.82 Å, 0.0 μB", "r²SCAN in the perfect crystal": "4 N at 1.75 Å, 0.0 μB", "binding_eV": {"r²SCAN": 1.07, "HSE06": 1.09}}, "−1": {"r²SCAN at the core": "4 N at 1.73–1.82 Å, 1.0 μB", "r²SCAN in the perfect crystal": "not calculated"}, "−2": {"r²SCAN at the core": "4 N at 1.73–1.84 Å, 0.0 μB", "r²SCAN in the perfect crystal": "leaves electrons in a band"}}, "charge_levels": {"about": "Transitions between the charges that count, in eV above the perfect crystal's valence edge, so with no shallow, hydrogen-like ones. HSE06 has only the charges that r²SCAN makes stable, or nearly so, in or near its gap, at the core or in the crystal. The core's are given only within the window in which the clean core stays neutral, as judged by the clean array's bands and by opening or forming a bond to trap two carriers, with like trials of one.", "r²SCAN": {"crystal's_gap": 5.0, "in_the_perfect_crystal": "none found", "window": [1.66, 3.68], "at_the_core": "none found", "binding_eV_with_the_Fermi_level_at_the_window's_ends": [1.07, 1.1]}, "HSE06": {"crystal's_gap": 5.79, "in_the_perfect_crystal": "none found", "window": [1.71, 4.51], "at_the_core": {"0/−1": 4.32, "−1/−2": 4.41}, "binding_eV_with_the_Fermi_level_at_the_window's_ends": [1.09, 1.38]}}, "by_place": {"about": "r²SCAN's binding at each unlike place that it relaxed, with the charge 0 there and in the perfect crystal.", "columns": ["x from the core's middle (Å)", "y", "the clean site's volume (% over the crystal's)", "nearest atoms", "binding (eV)"], "rows": [[1.0, 2.3, 4.6, "4 N at 1.73–1.82 Å", 1.07], [1.9, 0.3, 1.1, "4 N at 1.73–1.80 Å", 0.85], [-2.6, 0.3, -1.1, "4 N at 1.75–1.80 Å", 0.51], [6.4, -6.0, 0.3, "4 N at 1.75 Å", 0.09, "between the dislocations"], [-0.6, 0.2, 11.2, "3 N at 1.64–1.80 Å", -0.96]]}, "structures_in_r²SCAN": {"about": "Of the main states. Atoms are given in Å from the guest, with z along the line, and at the core y normal to {111}. The crystal's nearest neighbours are 1.56 Å apart. A Löwdin charge depends on its basis, and suits only a comparison of the two places.", "clean_core": {"period_ang": 2.55, "in_5.11_ang_of_line": {"rings_of_3_4_5_or_7_atoms": {}, "atoms_without_their_four_usual_neighbours": {"B bonded to 3 N": 2, "N bonded to 3 B": 2}}, "shortest_and_longest_bonds_ang": {"B–N": [1.35, 1.72]}, "least_and_greatest_bond_angle_deg": [99, 122]}, "at_the_core": {"ang_from_the_core's_middle": 2.5, "clean_site's_Voronoi_volume_percent_over_the_crystal's": 4.6, "clean_site's_neighbours": {"N": 4}, "electron's_potential_energy_at_the_clean_site_over_the_far_atoms'_eV": -0.28, "nearest_atoms": "4 N at 1.73–1.82 Å", "ang_off_its_site": 0.2, "host_atoms_that_moved_over_0.3_bonds": 0, "Lowdin_charge_e": 1.29, "moment_added_to_the_cell_muB": 0.0, "atoms": ["Al 0.00 0.00 0.00", "N 0.89 -0.53 1.39", "N 0.03 1.78 0.22", "N -1.66 -0.43 0.56", "N 0.95 -0.57 -1.44", "B -2.31 0.15 -0.69", "B 0.12 0.05 -2.47", "B 0.91 -2.08 0.98", "B -0.73 2.23 -0.97", "N -1.45 -0.41 -2.05", "B -1.61 -1.90 0.77", "B 2.30 0.05 1.26", "B 1.53 2.18 0.11", "B 2.35 0.03 -1.36", "B 0.06 0.06 2.73", "N -0.47 -2.63 0.71", "B -0.72 2.21 1.58"]}, "in_the_perfect_crystal": {"nearest_atoms": "4 N at 1.75 Å", "ang_off_its_site": 0.0, "host_atoms_that_moved_over_0.3_bonds": 0, "Lowdin_charge_e": 1.28, "moment_added_to_the_cell_muB": 0.0, "relaxation_volume_from_the_cell's_pressure_ang3": 8.3, "atoms": ["Al 0.00 0.00 0.00", "N 0.83 -0.59 1.42", "N 0.83 -0.59 -1.42", "N -1.65 -0.59 0.00", "N 0.00 1.75 0.00", "B 0.02 -0.01 -2.59", "B 0.02 -0.01 2.59", "B -2.26 -0.01 1.29", "B -2.26 -0.01 -1.29", "B -0.74 2.13 1.29", "B -0.74 2.13 -1.29", "B 1.49 2.13 0.00", "B -1.52 -2.11 0.00", "B 2.25 -0.01 -1.31", "B 2.25 -0.01 1.31", "B 0.76 -2.11 1.31", "B 0.76 -2.11 -1.31"]}}, "run_times": ["r²SCAN relaxation of the host alone in the dipole's cell, with a search for lower electronic states, in our DFT code (576 atoms): 15 s on one H100.", "a search of a defect's sites and shapes, with the learned potential PET-MAD, 2 runs (576 atoms): 398 to 611 s each on 16 vCPUs (AMD EPYC 9755).", "r²SCAN relaxation of the defect in the dipole's cell, with a search for lower electronic states, in our DFT code, 14 runs (576 atoms): 15 to 76 s each on one H100.", "relaxations with a learned potential, and not DFT, 7 runs (576 atoms): 4 to 14 s each on one shared H100.", "r²SCAN relaxation of the host after the guest has left, in the dipole's cell, with a search for lower electronic states, in our DFT code, 2 runs (576 atoms): 18 to 23 s each on one H100.", "HSE06 single point of the defect in the dipole's cell, with a search for lower electronic states, in our DFT code, 3 runs (576 atoms): 23 to 25 s each on one H100.", "HSE06 single point of the host alone in the dipole's cell, with a search for lower electronic states, in our DFT code (576 atoms): 22 s on one H100.", "r²SCAN relaxation of carriers that the clean core traps, in the dipole's cell, with a search for lower electronic states, in our DFT code, 8 runs (576 atoms): 23 to 86 s each on one H100.", "HSE06 single point of carriers that the clean core traps, in the dipole's cell, with a search for lower electronic states, in our DFT code (576 atoms): 24 s on one H100.", "dielectric-dependent r²SCAN hybrid single point of the defect in the dipole's cell, with a search for lower electronic states, in our DFT code (576 atoms): 45 s on one H100.", "dielectric-dependent r²SCAN hybrid single point of the host alone in the dipole's cell, with a search for lower electronic states, in our DFT code (576 atoms): 36 s on one H100.", "r²SCAN relaxation of the host alone in the perfect supercell, with a search for lower electronic states, in our DFT code (576 atoms): 13 s on one H100.", "r²SCAN relaxation of the defect in the perfect supercell, with a search for lower electronic states, in our DFT code, 3 runs (576 atoms): 15 to 19 s each on one H100.", "HSE06 single point of the defect in the perfect supercell, with a search for lower electronic states, in our DFT code (576 atoms): 22 s on one H100.", "HSE06 single point of the host alone in the perfect supercell, with a search for lower electronic states, in our DFT code (576 atoms): 31 s on one H100.", "dielectric-dependent r²SCAN hybrid single point of the defect in the perfect supercell, with a search for lower electronic states, in our DFT code (576 atoms): 32 s on one H100.", "dielectric-dependent r²SCAN hybrid single point of the host alone in the perfect supercell, with a search for lower electronic states, in our DFT code (576 atoms): 41 s on one H100."]}